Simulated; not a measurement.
{"step": "Ir(MeCp)* + O* → Ir(cyclo[C(CH2)CHCHCHCH])* + OH*", "abbreviations": {"MeCp": "methylcyclopentadienyl, C6H7"}, "face": "Ir(211)", "about": "Part of a network of reactions for the thermal atomic layer deposition of Ir on itself. The slab was cut from the crystal at rev-vdW-DF2's lattice (a = 3.859 Å), and is 8.5 Å thick, with its lowest 50% of atoms held. It has (111) terraces three atoms wide, between (100) steps. In rev-vdW-DF2's tests of this slab with Cl, CO and an adatom, a finer k-mesh than the energies' moved an energy of adsorption by up to 0.008 eV (0.4%), a wider cell (where the site was the same) by 0.009 eV (0.5%), and more held layers by 0.02 eV (1.2%), where the percentages are of those energies' mean size.", "method": "Plane-wave PAW DFT in our DFT code. rev-vdW-DF2 made the structures and vibrations, from starts that learned potentials proposed, and r²SCAN+rVV10, optB88-vdW and RPBE are single points on those structures. optB88-vdW is close kin to rev-vdW-DF2, so their agreement shows little, and RPBE has no dispersion, so it binds large fragments too weakly. A star marks what is adsorbed. Each fragment is alone in its cell on a clean face, where a film that grows is crowded and rough. Energies are electronic, with no zero-point energy unless they say so. The slab is Ir72, with its lowest 36 atoms held, in a cell of 1.09 nm² by 25 Å, with a dipole correction. Its k-mesh is 2×2 shifted for structures and 3×3 shifted for energies, which are extrapolated from a Gaussian smearing of 0.2 eV. Each energy had a search for lower electronic states. rev-vdW-DF2's also tested for a magnet, and the other methods have spin only where it found one. Wavenumbers are with the slab held still, so by the reduced mass the stretch of a bond to one of its atoms is too low, by up to about half where that atom is much the lighter. Reactants and products are each at their lowest found, and apart, from runs that aren't among those timed here. Atoms count as bonded within 1.22 times the sum of their covalent radii plus 0.1 Å, and hollows of different stacking aren't told apart.", "search": "The learned potential PET-MAD began 18 scans and 40 guesses with the bonds half made, and refined the lowest, which it also tried at 24 other places. Another learned potential climbed from 32 copies of the lowest tops. DFT tried 2 of the lowest paths, and a lower one may exist. Moves between sites and conformers are taken to be faster than the step. One calculator jumped between all these structures, which is the likely cause of any warning on its trajectory's energy.", "known_errors": ["Against 15 barriers of small molecules on Ru, Rh, Ir and NiAl, derived from measurements (three are those of functionals that match molecular beams, one of them RPBE), the mean absolute error was 0.41 eV (46% of the mean size) in rev-vdW-DF2, 0.50 (55%) in r²SCAN+rVV10, 0.35 (39%) in optB88-vdW and 0.16 (18%) in RPBE. On average rev-vdW-DF2 put the 7 from the gas 0.56 eV (77%) too low, the 5 splittings on the surface 0.29 eV (31%) too low and the 3 recombinations 0.28 eV (22%) too high. In rev-vdW-DF2, 29 differences between them of over 0.2 eV (0.87 on average) were 58% off, and 86% had the right sign. So rev-vdW-DF2 missed our pass mark (0.2 eV and 25%, with differences under 50% off and 85% right in sign). RPBE met it. Trends between faces are barely tested. No measured case had a halogen, a precursor or a large ligand, or was on Mo or a silicide.", "In all 26 whole reactions that were checked against tabulated enthalpies (of metal halides, carbonyls and RuO₄), all four methods put the way from the gaseous precursor to the film too far uphill, by a mean 1.6 to 1.9 eV a molecule (47% to 57% of the mean size). Their spread doesn't show this error, and how it's shared among the steps is unknown.", "A random 162 steps were searched again on PET-MAD alone, about three times as hard and from another seed. In rev-vdW-DF2 its top was over 0.1 eV lower (about 14% of a typical barrier) in 24, and that much higher in 11. Only 10 of the lower ones were converged saddles that lead to the products, and those were at most 0.5 eV lower.", "As a test of the program alone, VASP made r²SCAN+rVV10 single points on the same structures for 1099 steps of smaller fragments without spin. Its barriers differed from our DFT code's by a mean 0.004 eV (0.6% of their mean size), and by at most 0.03."], "outcome": "The top is a saddle that was converged on DFT's forces, with a negative curvature along its mode. DFT relaxations from its two sides gave the structures before and after it. Those could stop at 0.05 eV/Å, so either may be a shelf and no true minimum.", "top_above_the_reactants_eV": {"rev-vdW-DF2": 1.15, "r²SCAN+rVV10": 1.23, "optB88-vdW": 1.16, "RPBE": 1.15, "range": "0.08 eV, 7% of their mean size (0.08 eV without RPBE)"}, "reaction_energy_eV": {"rev-vdW-DF2": -0.68, "r²SCAN+rVV10": -0.79, "optB88-vdW": -0.54, "RPBE": -0.28, "range": "0.51 eV, 89% of their mean size (0.25 eV without RPBE)", "signs": "agree"}, "rates": {"about": "By transition-state theory, at kT/h over the highest in free energy of the top and the two sides, with no tunnelling, diffusion or count of equivalent paths. Where two fragments meet, a constant is per site, and is to be multiplied by both coverages. The adsorbate's atoms vibrate harmonically on a rigid slab, with imaginary modes and those under 50 cm⁻¹ raised to that, which understates the entropy of what is loosely bound.", "°C": [200, 300, 400], "forward": {"rev-vdW-DF2_zero_point_change_to_the_top_eV": -0.14, "rev-vdW-DF2_prefactor_over_the_top_at_300_°C_per_s": "1.5e+12", "log10_rate_constant_per_s": {"rev-vdW-DF2": [1.5, 3.3, 4.7], "r²SCAN+rVV10": [0.6, 2.6, 4.1], "optB88-vdW": [1.3, 3.2, 4.6], "RPBE": [1.4, 3.3, 4.7], "range": [0.9, 0.7, 0.6], "range_without_RPBE": [0.9, 0.7, 0.6]}}, "backward": {"rev-vdW-DF2_zero_point_change_to_the_top_eV": -0.1, "rev-vdW-DF2_prefactor_over_the_top_at_300_°C_per_s": "4.4e+13", "log10_rate_constant_per_s": {"rev-vdW-DF2": [-4.8, -1.6, 0.7], "r²SCAN+rVV10": [-6.9, -3.3, -0.7], "optB88-vdW": [-3.5, -0.4, 1.7], "RPBE": [-0.5, 2.0, 3.7], "range": [6.4, 5.3, 4.4], "range_without_RPBE": [3.4, 2.9, 2.4]}}}, "in_rev-vdW-DF2": {"apart": {"Ir(MeCp)*": "Ir to 5 Ir", "O*": "O to 2 Ir", "Ir(cyclo[C(CH2)CHCHCHCH])*": "Ir to 5 Ir; C to 1 Ir (×5)", "OH*": "O to 2 Ir"}, "along_the_path": {"before": {"eV_against_the_top_on_the_structures_mesh": -0.75, "parting_C2–H3_Å": 1.09, "forming_H3–O15_Å": 2.03, "bonded": "Ir to 5 Ir; O to 2 Ir"}, "top": {"eV_against_the_top_on_the_structures_mesh": 0.0, "parting_C2–H3_Å": 1.42, "forming_H3–O15_Å": 1.17, "bonded": "Ir to 5 Ir; O to 2 Ir"}, "after": {"eV_against_the_top_on_the_structures_mesh": -0.13, "parting_C2–H3_Å": 1.87, "forming_H3–O15_Å": 1.0, "bonded": "Ir to 5 Ir; O to 2 Ir"}}, "at_the_top": {"bonds_to_the_slab_Å": {"Ir1–Ir(s)": [2.62, 2.62, 2.74, 2.74, 2.77], "O15–Ir(s)": [2.02, 2.02]}, "own_bonds_Å": {"C2–C6": 1.4, "Ir1–C7": 2.27, "C6–C7": 1.46, "Ir1–C9": 2.18, "C7–C9": 1.43, "Ir1–C11": 2.18, "C9–C11": 1.44, "Ir1–C13": 2.27, "C6–C13": 1.46, "C11–C13": 1.43, "H3–O15": 1.17}, "bader_charge_e": -0.33, "bader_charges_e": {"Ir1": 0.21, "C2": -0.14, "C6": 0.0, "C7": -0.09, "C9": -0.08, "C11": -0.08, "C13": -0.09, "O15": -0.9}, "work_function_eV": {"clean": 5.53, "with_it": 4.5}, "d_band_centre_of_the_bonded_atoms_when_clean_eV": -2.05, "largest_move_of_a_slab_atom_Å": 0.09, "wavenumbers_cm-1": "1170i 56 74 87 97 122 128 213 281 292 339 342 368 419 552 566 612 618 695 774 818 827 857 889 904 961 988 1012 1030 1039 1183 1198 1231 1276 1302 1347 1368 1408 1539 3009 3095 3122 3124 3132 3140", "structure_Å": "Ir1 0.00 0.00 0.89; C2 1.80 2.23 3.36; H3 2.39 2.93 2.27; H4 1.32 3.10 3.80; H5 2.75 1.94 3.81; C6 0.96 1.18 2.97; C7 1.30 -0.22 2.74; H8 2.32 -0.61 2.71; C9 0.11 -1.01 2.82; H10 0.07 -2.09 2.91; C11 -1.01 -0.10 2.83; H12 -2.06 -0.37 2.91; C13 -0.48 1.23 2.74; H14 -1.08 2.13 2.72; O15 2.95 3.61 1.51; Ir(s) -1.00 0.97 -1.32; Ir(s) 1.15 -0.79 -1.32; Ir(s) 1.44 1.76 -0.68; Ir(s) -0.33 -2.57 0.02; Ir(s) -2.46 -0.83 0.02; Ir(s) 1.75 4.37 0.07; Ir(s) 3.93 2.59 0.07"}}, "doubts": ["Some of these results are doubtful; see the notes after them."], "notes_on_the_results": {"doubts": ["Ir(cyclo[C(CH2)CHCHCHCH])* has a ring that lies on the slab, and holds its Ir by only one carbon, so it's well on the way to splitting."]}, "run_times": ["a search for a fragment's poses with the learned potential PET-MAD (86 atoms): 836 s on 16 vCPUs (Intel Xeon).", "a search for a step's saddles with the learned potential PET-MAD (87 atoms): 1,430 s on 16 vCPUs (AMD EPYC).", "rev-vdW-DF2 search for a saddle and its ends in our DFT code, with the learned potential PET-MAD choosing the steps (87 atoms): 888 s on 16 vCPUs (AMD EPYC).", "rev-vdW-DF2 relaxation of a slab in our DFT code (72 atoms): 37 s on 16 vCPUs (AMD EPYC).", "rev-vdW-DF2 single point on a slab in our DFT code, with a search for lower electronic states, 3 runs (72 to 87 atoms): 23 to 410 s each on 16 vCPUs (AMD EPYC).", "r²SCAN+rVV10 single point on a slab in our DFT code, with a search for lower electronic states, 2 runs (72 to 87 atoms): 120 to 482 s each on 16 vCPUs (AMD EPYC).", "optB88-vdW single point on a slab in our DFT code, with a search for lower electronic states, 2 runs (72 to 87 atoms): 48 to 78 s each on 16 vCPUs (AMD EPYC).", "RPBE single point on a slab in our DFT code, with a search for lower electronic states, 2 runs (72 to 87 atoms): 37 to 58 s each on 16 vCPUs (AMD EPYC).", "searches for saddles and their ends with a learned potential, and not DFT (87 atoms): 21 s on one shared H100.", "rev-vdW-DF2 force constants of an adsorbate by finite differences in our DFT code, 3 runs (87 atoms): 606 to 868 s each on 16 vCPUs (AMD EPYC, Intel Xeon)."]}